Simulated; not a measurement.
{"formula": "Sc2CuAu2ZnAl2", "space_group": "P-4m2", "property": "relaxed structure and formation energy", "method": {"name": "r²SCAN", "program": "our DFT code", "known_error": "On alloys and other crystals with few anions or none in our tests, it missed measured formation enthalpies by 0.05 eV per atom and volumes by 1.5% on average. Its competing phases and elements may have used any of our builds. Put on one zero, their energies agreed within 0.13 meV per atom in nine of ten, but about one magnetic run in fifty ended in another state."}, "notes": ["A learned potential took the relaxation's first steps, and DFT finished it. No distortion of lower symmetry was looked for, except any that an order of spins or orbitals brings, so the crystal may be unstable against one.", "The values with spin–orbit coupling rest on a further run, with no atom moved. All the others leave it out. In our tests on six compounds, our DFT code and VASP differed by 0.01 eV per atom on average in the coupling's effect on the formation energy.", "The hull is built from a list of measured and predicted phases of these elements, in the same method. Most of those were relaxed by a learned potential and then loosely by DFT, which in a few left the potential's cell as it was.", "In our tests the cohesive energies of 22 transition metals missed by 0.4 eV per atom on average, and a compound carries its elements' errors in proportion.", "The states at the Fermi level are averaged over about 0.1 eV.", "A label such as Au1 counts that element's sites, in the structure's order.", "Our list of phases has no other structure of this formula, so none was compared."], "values": {"formation_energy_eV_per_atom": -0.589, "energy_above_hull_meV_per_atom": 57, "cohesive_energy_eV_per_atom": 4.02, "band_gap_eV": 0.0, "states_at_fermi_level_per_eV_per_atom": 0.21, "unenhanced_sommerfeld_coefficient_mJ_per_K2_per_mol_of_atoms": 0.5, "density_g_per_cm3": 8.41, "volume_Å3_per_atom": 16.46, "magnetic_order": "none", "formation_energy_with_spin_orbit_eV_per_atom": -0.608, "band_gap_with_spin_orbit_eV": 0.0, "states_at_fermi_level_with_spin_orbit_per_eV_per_atom": 0.21, "dimensions_of_bonding": 3, "is_polar": false, "nearest_neighbours_Å": {"Au–Al": 2.75, "Cu–Al": 2.75, "Sc–Au": 2.77, "Sc–Cu": 2.77, "Sc–Zn": 2.78}, "neighbours": {"Sc": "2 Cu at 2.77 Å, 4 Au (2 at 2.77 and 2 at 2.78 Å), 2 Zn at 2.78 Å and 6 Al (1 at 3.14, 4 at 3.20 and 1 at 3.27 Å)", "Cu": "4 Al at 2.75 Å, 4 Sc at 2.77 Å and 6 Au (4 at 3.20 and 2 at 3.21 Å)", "Au1": "4 Al at 2.75 Å, 4 Sc at 2.77 Å, 4 Cu at 3.20 Å and 2 Zn at 3.21 Å", "Au2": "4 Sc at 2.78 Å, 4 Al at 2.80 Å, 4 Zn at 3.20 Å and 2 Cu at 3.21 Å", "Zn": "4 Sc at 2.78 Å, 4 Al at 2.80 Å and 6 Au (4 at 3.20 and 2 at 3.21 Å)", "Al": "2 Cu at 2.75 Å, 4 Au (2 at 2.75 and 2 at 2.80 Å), 2 Zn at 2.80 Å and 6 Sc (1 at 3.14, 4 at 3.20 and 1 at 3.27 Å)"}, "lowest_mixture_of_other_formulas": [{"formula": "ScAuAl", "space_group": "P-62c", "share_of_atoms": 0.691, "formation_energy_eV_per_atom": -0.824, "structure_is_from": "the Materials Project"}, {"formula": "Cu5Zn8", "space_group": "I-43m", "share_of_atoms": 0.171, "formation_energy_eV_per_atom": -0.126, "structure_is_from": "the Materials Project"}, {"formula": "Cu3Al", "space_group": "Pmmn", "share_of_atoms": 0.079, "formation_energy_eV_per_atom": -0.199, "structure_is_from": "the Materials Project"}, {"formula": "ScAuZn", "space_group": "P-62m", "share_of_atoms": 0.059, "formation_energy_eV_per_atom": -0.669, "structure_is_from": "OQMD"}], "energy_above_that_mixture_meV_per_atom": 57}, "structure": {"cell": {"a": 4.531, "c": 6.414}, "sites": [["Sc", "2g", 0, 0.5, 0.2476], ["Cu", "1a", 0, 0, 0], ["Au", "1b", 0.5, 0.5, 0], ["Au", "1d", 0, 0, 0.5], ["Zn", "1c", 0.5, 0.5, 0.5], ["Al", "2g", 0, 0.5, 0.7579]], "relaxed_in": "r²SCAN", "before_relaxation": {"source": "a calculated one from the Open Quantum Materials Database", "space_group": "P-4m2", "cell": {"a": 4.58, "c": 6.428}, "sites": [["Sc", "2g", 0, 0.5, 0.2464], ["Cu", "1a", 0, 0, 0], ["Au", "1b", 0.5, 0.5, 0], ["Au", "1d", 0, 0, 0.5], ["Zn", "1c", 0.5, 0.5, 0.5], ["Al", "2g", 0, 0.5, 0.7568]]}}, "notes_on_the_results": {"notes": ["The formation energy is relative to hcp Sc (ferromagnetic in r²SCAN, unlike the real metal; the moments lower that metal by about 40 meV per Sc atom), fcc Cu, fcc Au, hcp Zn and fcc Al.", "No lower state came from starting with parallel spins."]}, "run_times": {"relaxation_and_ground_state": ["The learned potential PET-MAD, first guess at the structure, which DFT may not use (8 atoms): 11 s on 4 vCPUs (AMD EPYC).", "Our DFT code, r²SCAN single point, 5 runs (8 atoms): from 12 s to 19 s (both of those: 256 k-points, spin-polarised, light settings) on 4 vCPUs (AMD EPYC), summing to 73 s.", "Our DFT code, r²SCAN relaxation (8 atoms, 256 k-points, 4 steps): 18 s on 4 vCPUs (AMD EPYC).", "Our DFT code, r²SCAN single point with band energies (8 atoms, 360 k-points, bands at 160 k-points): 24 s on 4 vCPUs (AMD EPYC).", "Our DFT code, r²SCAN single point with density of states (8 atoms, 245 k-points, 1,960-point k-mesh for the density of states): 19 s on 4 vCPUs (AMD EPYC).", "Our DFT code, r²SCAN+SOC single point with density of states (8 atoms, 245 k-points, 1,960-point k-mesh for the density of states): 31 s on 16 vCPUs (AMD EPYC).", "Together these used 18 vCPU-minutes."]}}